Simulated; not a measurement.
{"material": "P6₃/mmc Sm(0001) on R-3 Mo₃Te₄(10-11)", "family": "joints between two conductors", "design": {"substrate": "Mo3Te4", "film": "Sm", "fit": 1}, "method": "One abrupt interface between two stoichiometric slabs in vacuum, at 0 K, with the film strained to the substrate. Indices are on the axes of each space group's standard setting. Each crystal was relaxed beforehand in r²SCAN+rVV10 in VASP. The learned potential PET-MAD ranked its faces and endings, and with D3 chose the arrangement, and but for magnetic metals and some other magnets set the film's thinning and inner displacements and each slab's far face, which DFT holds as they are. r²SCAN+rVV10 in our DFT code (PAW, 480 eV, dipole correction) relaxed up to 6 Å on each side of the interface, and the same atoms of each slab alone, for up to three pairs of endings. The values are those of the pair with the highest work of separation less the cost of its two cuts, which is the potential's less what the bare slabs gain in DFT.", "check_against_measurements": {"summary": "The works were compared with published values for 30 pairs. The 6 pairs of solid elements, whose values rest on estimated surface energies, were 0.27 J/m² off (root mean square), but the 24 of a metal on a carbide, nitride or boride, mostly measured as liquid drops and then raised by 28% (the median by which the solid metals' calculated surface energies exceed their liquids' measured surface tensions), were 1.3 J/m² too high on average, and their differences hardly beat predicting none (1.15 against 1.26 J/m²). The work functions of 41 faces, nearly all of elements, were 0.31 eV off, and 0.11 eV too low on average. Works between other compounds, and the distance, are unchecked. About a fifth of the library was added after this comparison: most of its magnets, ordered alloys and semimetals, every crystal of over 24 atoms, and those with Pr, Nd or a noble gas.", "properties": {"work of separation": {"bar": "missed, with an error in a change of 1.18 J/m², against a bar of 0.45 and 1.44 for predicting no change", "least_change_taken_as_resolved": "1.45 J/m²"}, "contact potential": {"bar": "missed, with an error in a change of 0.41 eV, against a bar of 0.30 and 0.82 for predicting no change", "least_change_taken_as_resolved": "0.45 eV"}}}, "known_limit": "Where our DFT code holds a lanthanide's 4f shell in the core, it uses pslibrary's PAW files with an added f projector. That projector was set by agreement with VASP, so a repeat in VASP isn't wholly independent.", "warnings": ["The 4f electrons of Sm are held in the core, as for a trivalent atom, by pslibrary's PAW files with an added f projector that was set by agreement with VASP.", "Nothing tests how far the two crystals would react in time, or whether this interface could be grown. Other faces, endings or oxygen contents can give very different values."], "caution": "Some of these results are doubtful; see the notes after them.", "substrate": {"formula": "Mo3Te4", "space_group": "R-3", "lattice_lengths_A": [10.278, 10.278, 11.773], "face": "(10-11)", "cells_in_the_ending": 1, "outer_planes_before_relaxing": "Te, MoTe at 0.8 Å, Te at 1.0 Å, MoTe at 2.0 Å", "on_the_relaxed_bare_face": "each element's outermost atom lies at a depth of 0.0 Å for Te and 1.0 Å for Mo", "bare_work_function_eV": 5.07}, "film": {"formula": "Sm", "space_group": "P6_3/mmc", "lattice_lengths_A": [3.631, 3.631, 11.685], "face": "(0001)", "cells_in_the_ending": 1, "outer_planes_before_relaxing": "Sm, Sm at 2.9 Å", "note": "The lattice lengths are the unstrained crystal's, and the bare levels the strained film's.", "bare_work_function_eV": 3.41}, "fit": "14 cells of Sm(0001) on 3 of Mo₃Te₄(10-11), with [1-210] along [1-10-1], in 151.7 Å² and 140 atoms; the film is strained by −0.6% and −4.6% in the plane and +1.7% along its normal", "values": {"work_of_separation_J_per_m2": 2.28, "shortest_distance_across_A": 2.94, "contact_potential_eV": -1.65}, "standard_errors": {}, "definitions": {"work_of_separation_J_per_m2": "The energy to part the interface into two relaxed slabs, with the film still strained.", "shortest_distance_across_A": "The shortest distance between an atom of the substrate and one of the film.", "contact_potential_eV": "The film's work function less the substrate's, on the bare faces that join."}, "search": ["the learned potential PET-MAD, with D3's dispersion, relaxed 32 placings, and has a work of separation of 2.33 J/m² for this one", "Mo₃Te₄ ends, before relaxing and in one cell of its face, in Te, MoTe at 0.8 Å, Te at 1.0 Å, MoTe at 2.0 Å", "Sm ends, before relaxing and in one cell of its face, in Sm, Sm at 2.9 Å", "the potential has no spin, and was given Y in place of Sm"], "other_endings": [], "bonding": "shortest distance across 2.94 Å (Sm–Te, the film's atom first); contacts within 1.17 times their covalent radii and 0.7 Å of both atoms' shortest: Sm–Te 20.4 per nm² at 2.94–3.65 Å, Sm–Mo 5.9 per nm² at 3.20–3.69 Å", "structure": {"cell_A": [[7.114, 0.0, 0.0], [-0.93, 21.322, 0.0], [0.0, 0.0, 38.4]], "symbols": "Te Te Mo Te Te Mo Mo Mo Mo Te Te Mo Te Te Te Te Mo Te Te Mo Mo Mo Mo Te Te Mo Te Te Te Te Mo Te Te Mo Mo Mo Mo Te Te Mo Te Te Te Te Mo Te Te Mo Mo Mo Mo Te Te Mo Te Te Te Te Mo Te Te Mo Mo Mo Mo Te Te Mo Te Te Te Te Mo Te Te Mo Mo Mo Mo Te Te Mo Te Te Sm Sm Sm Sm Sm Sm Sm Sm Sm Sm Sm Sm Sm Sm Sm Sm Sm Sm Sm Sm Sm Sm Sm Sm Sm Sm Sm Sm Sm Sm Sm Sm Sm Sm Sm Sm Sm Sm Sm Sm Sm Sm Sm Sm Sm Sm Sm Sm Sm Sm Sm Sm Sm Sm Sm Sm", "substrate_atoms": 84, "positions_from_the_learned_potential_A": [[1.17, 3.73, 7.69], [4.83, 5.02, 8.37], [3.48, 2.69, 8.7], [2.12, 0.28, 8.67], [5.71, 1.33, 9.53], [2.5, 4.84, 9.85], [1.14, 2.5, 10.14], [4.73, 3.69, 10.76], [3.35, 1.3, 11.01], [0.18, 4.85, 11.31], [3.73, 5.87, 12.15], [2.41, 3.47, 12.26], [1.06, 1.1, 12.48], [4.81, 2.34, 13.14], [1.37, 4.12, 14.81], [5.16, 5.37, 15.41], [3.82, 3.0, 15.69], [2.49, 0.61, 15.82], [6.08, 1.65, 16.54], [2.89, 5.16, 16.91], [1.54, 2.81, 17.18], [5.15, 3.99, 17.75], [3.8, 1.66, 18.06], [0.62, 5.17, 18.51], [4.33, 6.22, 19.32], [2.92, 3.82, 19.28], [1.38, 1.45, 19.61], [5.34, 2.73, 20.17], [0.86, 10.84, 7.69], [4.52, 12.13, 8.37], [3.17, 9.8, 8.7], [1.81, 7.39, 8.67], [5.4, 8.44, 9.53], [2.19, 11.94, 9.85], [0.83, 9.61, 10.14], [4.42, 10.8, 10.76], [3.04, 8.41, 11.01], [-0.14, 11.95, 11.31], [3.42, 12.98, 12.15], [2.1, 10.58, 12.26], [0.75, 8.21, 12.48], [4.5, 9.44, 13.14], [1.06, 11.23, 14.81], [4.85, 12.47, 15.43], [3.52, 10.09, 15.69], [2.2, 7.7, 15.8], [5.8, 8.74, 16.51], [2.57, 12.23, 16.93], [1.26, 9.9, 17.18], [4.86, 11.03, 17.75], [3.54, 8.7, 18.04], [0.34, 12.23, 18.64], [4.02, 13.33, 19.09], [2.66, 10.88, 19.32], [1.14, 8.49, 19.49], [5.04, 9.7, 20.16], [0.55, 17.95, 7.69], [4.21, 19.24, 8.37], [2.86, 16.9, 8.7], [1.5, 14.49, 8.67], [5.09, 15.54, 9.53], [1.88, 19.05, 9.85], [0.52, 16.72, 10.14], [4.11, 17.9, 10.76], [2.73, 15.51, 11.01], [-0.44, 19.06, 11.31], [3.11, 20.09, 12.15], [1.79, 17.69, 12.26], [0.44, 15.32, 12.48], [4.19, 16.55, 13.14], [0.75, 18.34, 14.81], [4.49, 19.55, 15.42], [3.14, 17.17, 15.71], [1.81, 14.79, 15.85], [5.39, 15.86, 16.6], [2.19, 19.37, 16.9], [0.85, 16.99, 17.19], [4.42, 18.2, 17.78], [3.08, 15.87, 18.09], [-0.13, 19.41, 18.37], [3.56, 20.5, 19.21], [2.13, 18.1, 19.27], [0.74, 15.73, 19.73], [4.47, 16.96, 20.23], [2.82, 3.61, 30.71], [1.02, 4.61, 27.87], [2.7, 5.73, 24.85], [0.85, 4.32, 21.65], [4.47, 0.56, 30.71], [2.68, 1.57, 27.87], [4.63, 2.59, 24.97], [3.16, 1.59, 21.99], [3.06, 9.7, 30.71], [1.27, 10.71, 27.87], [2.56, 11.79, 25.1], [0.57, 10.71, 21.75], [4.72, 6.66, 30.71], [2.92, 7.66, 27.87], [4.63, 8.65, 24.86], [2.91, 7.86, 21.77], [6.37, 3.61, 30.71], [4.58, 4.61, 27.87], [6.36, 5.63, 24.83], [4.35, 4.73, 22.17], [0.92, 0.56, 30.71], [6.24, 1.57, 27.87], [1.12, 2.66, 24.87], [6.72, 1.2, 22.35], [3.3, 15.79, 30.71], [1.51, 16.8, 27.87], [3.53, 17.85, 25.15], [2.09, 16.86, 22.32], [4.96, 12.75, 30.71], [3.17, 13.75, 27.87], [4.29, 14.55, 24.6], [2.28, 13.62, 21.58], [6.62, 9.7, 30.71], [4.82, 10.71, 27.87], [6.29, 11.79, 24.83], [4.04, 11.07, 22.52], [1.16, 6.66, 30.71], [6.48, 7.66, 27.87], [1.06, 8.76, 24.72], [6.43, 7.5, 21.88], [5.2, 18.84, 30.71], [3.41, 19.84, 27.87], [5.3, 20.81, 25.05], [3.86, 19.57, 22.07], [-0.25, 15.79, 30.71], [5.07, 16.8, 27.87], [0.1, 18.09, 25.1], [5.77, 16.81, 22.79], [1.4, 12.75, 30.71], [-0.39, 13.75, 27.87], [0.79, 14.8, 24.73], [5.96, 13.82, 21.45], [1.64, 18.84, 30.71], [-0.15, 19.84, 27.87], [1.75, 20.9, 24.68], [0.45, 19.79, 21.43]], "relaxed_positions_A": [[1.17, 3.73, 7.69], [4.83, 5.02, 8.37], [3.48, 2.69, 8.7], [2.12, 0.28, 8.67], [5.71, 1.33, 9.53], [2.5, 4.84, 9.85], [1.14, 2.5, 10.14], [4.73, 3.69, 10.76], [3.35, 1.3, 11.01], [0.18, 4.85, 11.31], [3.73, 5.87, 12.15], [2.41, 3.47, 12.26], [1.06, 1.1, 12.48], [4.81, 2.34, 13.14], [1.37, 4.12, 14.81], [5.14, 5.36, 15.43], [3.79, 2.99, 15.72], [2.46, 0.6, 15.82], [6.06, 1.65, 16.57], [2.86, 5.17, 16.92], [1.52, 2.79, 17.2], [5.11, 3.99, 17.77], [3.76, 1.66, 18.07], [0.58, 5.14, 18.44], [4.28, 6.22, 19.33], [2.87, 3.82, 19.29], [1.36, 1.46, 19.68], [5.26, 2.72, 20.2], [0.86, 10.84, 7.69], [4.52, 12.13, 8.37], [3.17, 9.8, 8.7], [1.81, 7.39, 8.67], [5.4, 8.44, 9.53], [2.19, 11.94, 9.85], [0.83, 9.61, 10.14], [4.42, 10.8, 10.76], [3.04, 8.41, 11.01], [-0.14, 11.95, 11.31], [3.42, 12.98, 12.15], [2.1, 10.58, 12.26], [0.75, 8.21, 12.48], [4.5, 9.44, 13.14], [1.06, 11.23, 14.81], [4.84, 12.45, 15.44], [3.49, 10.07, 15.72], [2.16, 7.69, 15.81], [5.77, 8.73, 16.54], [2.55, 12.24, 16.94], [1.23, 9.89, 17.19], [4.82, 11.04, 17.77], [3.5, 8.71, 18.07], [0.31, 12.22, 18.61], [3.97, 13.32, 19.1], [2.63, 10.88, 19.34], [1.1, 8.5, 19.52], [5.01, 9.76, 20.21], [0.55, 17.95, 7.69], [4.21, 19.24, 8.37], [2.86, 16.9, 8.7], [1.5, 14.49, 8.67], [5.09, 15.54, 9.53], [1.88, 19.05, 9.85], [0.52, 16.72, 10.14], [4.11, 17.9, 10.76], [2.73, 15.51, 11.01], [-0.44, 19.06, 11.31], [3.11, 20.09, 12.15], [1.79, 17.69, 12.26], [0.44, 15.32, 12.48], [4.19, 16.55, 13.14], [0.75, 18.34, 14.81], [4.5, 19.53, 15.43], [3.14, 17.16, 15.73], [1.8, 14.77, 15.84], [5.4, 15.86, 16.61], [2.2, 19.37, 16.89], [0.86, 16.99, 17.19], [4.42, 18.19, 17.81], [3.08, 15.87, 18.08], [-0.14, 19.38, 18.32], [3.52, 20.49, 19.18], [2.13, 18.09, 19.26], [0.74, 15.75, 19.72], [4.43, 16.94, 20.28], [2.75, 3.68, 30.9], [0.96, 4.69, 28.06], [2.57, 5.7, 25.0], [0.8, 4.39, 21.65], [4.41, 0.64, 30.9], [2.61, 1.64, 28.06], [4.58, 2.56, 25.16], [3.11, 1.62, 22.17], [2.99, 9.77, 30.9], [1.2, 10.78, 28.06], [2.56, 11.76, 25.25], [0.57, 10.74, 21.84], [4.65, 6.73, 30.9], [2.86, 7.73, 28.06], [4.62, 8.6, 25.03], [2.87, 7.97, 21.86], [6.31, 3.68, 30.9], [4.51, 4.69, 28.06], [6.28, 5.58, 25.0], [4.29, 4.78, 22.27], [0.85, 0.64, 30.9], [6.17, 1.64, 28.06], [1.1, 2.6, 25.06], [6.67, 1.32, 22.45], [3.23, 15.87, 30.9], [1.44, 16.87, 28.06], [3.4, 17.82, 25.32], [1.96, 16.87, 22.42], [4.89, 12.82, 30.9], [3.1, 13.82, 28.06], [4.42, 14.49, 24.84], [2.38, 13.69, 21.72], [6.55, 9.77, 30.9], [4.75, 10.78, 28.06], [6.32, 11.74, 25.08], [4.05, 11.13, 22.66], [1.09, 6.73, 30.9], [6.41, 7.73, 28.06], [1.04, 8.72, 24.89], [6.41, 7.58, 21.96], [5.13, 18.91, 30.9], [3.34, 19.92, 28.06], [5.2, 20.69, 25.12], [3.77, 19.59, 22.08], [-0.32, 15.87, 30.9], [5.0, 16.87, 28.06], [-0.0, 17.98, 25.29], [5.68, 16.84, 22.94], [1.33, 12.82, 30.9], [-0.46, 13.82, 28.06], [0.89, 14.72, 24.87], [6.06, 13.86, 21.41], [1.58, 18.91, 30.9], [-0.22, 19.92, 28.06], [1.64, 20.81, 24.82], [0.36, 19.85, 21.41]], "largest_force_eV_per_A": 0.055}, "notes_on_the_results": {"warnings": ["In the joined cell, through much of the slab of Sm, some distances between neighbours have changed by about 0.4 Å beyond any strain, so it may no longer have the structure that is named."]}, "run_times": ["structure search with the learned potential PET-MAD and D3 (140 atoms): 178 s on 16 vCPUs (Intel Xeon).", "r²SCAN+rVV10 relaxation of a slab in our DFT code, 3 runs (56 to 140 atoms): 148 to 1,429 s each on 16 vCPUs (Intel Xeon).", "r²SCAN+rVV10 single point of a slab in our DFT code (140 atoms): 462 s on 60 vCPUs (Intel Xeon).", "r²SCAN+rVV10 single point of a slab in our DFT code, 2 runs (56 to 84 atoms): 77 to 229 s each on 16 vCPUs (Intel Xeon)."]}